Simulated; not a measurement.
{"formula": "SrYBO4", "space_group": "P2_1/m", "property": "effective masses", "method": {"name": "r²SCAN without spin–orbit coupling or phonons, as the bare bands' conductivity masses, averaged over each edge's carriers at 300 K", "program": "The DFT code and BoltzTraP2 26.3.1", "known_error": "In our tests against HSE06 with spin–orbit coupling, r²SCAN's mean masses were 8% off for the electrons of 12 semiconductors and 13% off for the holes of nine, which were mostly too light."}, "notes": ["A carrier's mass is the harmonic mean over directions.", "The distance to the next band is the least at one k-point, among the states within 0.1 eV of the edge.", "Coordinates of k are in the reciprocal axes of the conventional cell.", "The remaining notes are on the crystal's structure and ground state.", "The gap in r²SCAN is typically 20 to 30% too narrow, by our tests."], "caution": "The crystal's structure or ground state is in some doubt; see the notes after the results.", "values": {"electron_mass_mₑ": 1.1, "electron_masses_by_direction_mₑ": {"along c": 0.69, "along b": 0.86, "normal to the bc plane": 5.6}, "electron_density_of_states_mass_mₑ": 1.9, "effective_density_of_conduction_states_at_300_K_per_cm3": 6.7e+19, "conduction_bottom_at": "near k = (0.42, 0, 0)", "distance_to_the_next_conduction_band_eV": 1.25, "hole_mass_mₑ": 2.3, "hole_masses_by_direction_mₑ": {"along b": 0.89, "at 22° from [101]": 7.2, "at 4° from [10−1]": 22}, "hole_density_of_states_mass_mₑ": 5.0, "effective_density_of_valence_states_at_300_K_per_cm3": 2.8e+20, "valence_top_at": "Γ", "distance_to_the_next_valence_band_eV": 0.26}, "structure": {"cell": {"a": 5.016, "b": 5.213, "c": 6.773, "beta": 108.11}, "sites": [["Sr", "2e", 0.2023, 0.25, 0.4256], ["Y", "2e", 0.2826, 0.25, 0.961], ["B", "2e", 0.714, 0.25, 0.8051], ["O", "2e", 0.8728, 0.25, 0.0358], ["O", "2e", 0.9048, 0.25, 0.6759], ["O", "4f", 0.4723, 0.5226, 0.2348]], "relaxed_in": "r²SCAN", "starting_structure": "a calculated one from the Alexandria database"}, "ground_state": {"method": "r²SCAN", "program": "dft", "energy_above_hull_meV_per_atom": 62, "magnetic_order": "none"}, "notes_on_the_results": {"notes": ["The remaining notes are on the crystal's structure and ground state.", "The crystal lies 62 meV per atom above another structure of this formula, one built by analogy with a form of CaYBO₄, in space group Pnma."]}, "run_times": {"this_property": ["r²SCAN single point with band energies, 5 runs (14 atoms, 60 k-points): from 7 s (bands at 104 k-points) to 16 s (bands at 320 k-points) on 16 vCPUs (AMD EPYC), summing to 62 s.", "r²SCAN single point with band energies (14 atoms, 60 k-points, bands at 1 k-point): 7 s on 4 vCPUs (AMD EPYC).", "BoltzTraP2, band interpolation and Boltzmann transport (14 atoms, 4 bands, 617 irreducible k-points): 8 s on 4 vCPUs (AMD EPYC).", "Together these used 18 vCPU-minutes."]}}